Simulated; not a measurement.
{"formula": "TiPtSi", "space_group": "F-43m", "property": "piezoelectric response", "method": {"name": "r²SCAN, from the Berry phases and stresses of strained cells, the Born charges and the vibrations at Γ, at 0 K", "program": "dft", "known_error": "In our tests of r²SCAN on three crystals like wurtzite, d₃₃ was 2 to 20% from the measured one, and a soft crystal's coefficients, or those whose electrons' and atoms' parts largely cancel, can be much further off."}, "notes": ["The coefficients are the independent ones of one domain, in Voigt's notation, with x along a and y in the plane of a and b. e is for a held strain, and d for a free crystal. Both change sign in the inverted crystal.", "The values leave out spin–orbit coupling.", "The remaining notes are on the crystal's structure and ground state.", "In an intermetallic compound, boride, carbide or silicide of a transition metal, the gap in r²SCAN can be too wide as well as too narrow.", "With spin–orbit coupling a gap in r²SCAN is usually too narrow, so it needn't be nearer the real one than the gap without."], "caution": "The crystal's structure or ground state is in some doubt; see the notes after the results.", "values": {"largest_longitudinal_e_C_per_m2": 0.35, "largest_longitudinal_d_pC_per_N": 1.7, "largest_shear_d_pC_per_N": 3.0, "size_of_hydrostatic_d_pC_per_N": 0.0, "largest_longitudinal_g_mV_m_per_N": 9.0, "largest_thickness_coupling_k2_percent": 0.2, "largest_shear_thickness_coupling_k2_percent": 0.5, "largest_clamped_film_e31f_C_per_m2": 0.3, "largest_harvesting_figure_GPa": 0.48, "e_C_per_m2": {"e14": 0.3}, "d_pC_per_N": {"d14": 3.0}, "elastic_constants_GPa": {"C11": 251, "C12": 145, "C44": 100}}, "structure": {"cell": {"a": 5.868}, "sites": [["Ti", "4a", 0, 0, 0], ["Pt", "4c", 0.25, 0.25, 0.25], ["Si", "4b", 0.5, 0.5, 0.5]], "relaxed_in": "r²SCAN", "starting_structure": "a calculated one from the Alexandria database"}, "ground_state": {"method": "r²SCAN", "program": "dft", "energy_above_hull_meV_per_atom": 12, "magnetic_order": "none"}, "notes_on_the_results": {"notes": ["The longitudinal e is largest in size along [111], at +0.35 C/m². Of that, −0.23 comes from the electrons with the atoms held, and +0.58 from the atoms' shifts, to which the vibration at 256 cm⁻¹ (51% Ti, 28% Pt and 21% Si, by kinetic energy) gives +0.61.", "A plate's most nearly longitudinal thickness vibration has a coupling k² of up to 0.2%, with the plate's normal along [111]. Along it, the static permittivity with the cell held is 21.5, and the stiffness against stretching is 313 GPa. A shear thickness vibration's k² is up to 0.5%, with the normal along [110]. Its motion is along (x, y, z) = (0.00, 0.00, 1.00), with an e of 0.30 C/m² in size and a stiffness at zero field of 100 GPa. The static permittivity along that normal is 21.5.", "In a film that its substrate holds in the plane, the transverse coefficient e₃₁,f, which is the charge on its faces for a stretch in the plane, is up to 0.30 C/m² in size, with the film's normal along (x, y, z) = (0.55, 0.55, 0.63). With that normal, e₃₁,f is −0.30 C/m² for a stretch along (x, y, z) = (0.71, −0.71, 0.00), against −0.28 for one across that. Of the −0.30, +0.20 comes from the electrons with the atoms held, and −0.50 from the atoms' shifts, to which the vibration at 256 cm⁻¹ (51% Ti, 28% Pt and 21% Si, by kinetic energy) gives −0.53. The harvesting figure e₃₁,f²/ε is up to 0.48 GPa, with the normal along (x, y, z) = (0.55, 0.55, 0.63), where the film's relative permittivity is 21.6.", "In size, the largest longitudinal d is 1.7 pC/N, along [111]. The largest voltage coefficient g of a plate with electrodes on its faces, which is d over the free crystal's permittivity, both along its normal, is 9.0 mV m/N, along [111]. The largest shear coefficient of any cut is 3.0 pC/N in size, with the field along [001], and the shear in the plane normal to the field. The crystal isn't polar, so an equal pressure on all sides gives no polarisation.", "The remaining notes are on the crystal's structure and ground state.", "The crystal lies 12 meV per atom above another structure of this formula, one from the Materials Project in space group Pnma."]}, "run_times": {"this_property": ["r²SCAN DFPT Γ-point phonons, permittivity and Born charges with their ground state (3 atoms, 7×7×7 k-mesh, further k-points of its own for the field's response): 24 s on 4 vCPUs (Intel Xeon).", "r²SCAN single point with Berry-phase polarisation, 3 runs (3 atoms, 6×6×6 k-mesh): 7 to 9 s each on 4 vCPUs (Intel Xeon), summing to 25 s.", "Together these used 3.3 vCPU-minutes."]}}